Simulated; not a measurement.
{"formula": "BaSnAs", "space_group": "P4/nmm", "property": "orbital make-up of the electronic states", "method": {"name": "r²SCAN+rVV10, with Löwdin's projections of the states", "program": "our DFT code", "known_error": "In our tests on 61 crystals, our DFT code and VASP agreed within 0.05 eV on a centre and 1 point on a share nine times in ten, but another choice of orbitals often changes a share by 10 to 60% of itself, and typically moves a centre by 0.1 eV, or by 0.3 for an early metal's d and 0.7 for a metal's p."}, "notes": ["Our DFT code projects the states on free atoms' orbitals, made orthogonal by Löwdin's method, and our own script averages over energy, so counts and shares are approximate.", "A shell's centre is the mean energy of the middle 80% of its filled states, over all its element's atoms, and its marks are the means around their 10% and 90% points. Its count includes its share of the bonds, so a formally empty shell has one too.", "Energies are from the Fermi level, and states are counted down to −17 eV. A shell may have gaps between its marks, so its centre is a mean and needn't be a level. Weight in a distant band can pull a mark far out, and the centre too.", "Densities of states are of both spins, and are converged to about 5%, except beside narrow peaks and in dips. Those at the Fermi level are averaged over about 0.1 eV, so beside a steep edge they take in its tail.", "The rest of the states lies in shells that aren't named, such as most elements' outer s, or in no orbital, as between the atoms. Most metals' empty p shells aren't projected on, so their neighbours' counts and shares take in part of that weight.", "The empty d shell of Ba is projected on for the shares, and not for the counts.", "The d shell of Ba is wide enough to take in part of the neighbours' states, so its weight at the Fermi level can be too high.", "These states are calculated without spin–orbit coupling, which would split Ba 5p and Sn 5p."], "structure": {"origin_choice": 2, "cell": {"a": 4.664, "c": 9.302}, "sites": [["Ba", "2c", 0.25, 0.25, 0.1786], ["Sn", "2c", 0.25, 0.25, 0.5537], ["As", "2c", 0.25, 0.25, 0.8265]], "relaxed_in": "r²SCAN+rVV10", "starting_structure": "a calculated one, made by putting other elements into a structure from the Materials Project or the Crystallography Open Database and relaxing it with the learned potential PET-OMat"}, "values": {"filled_shells": {"Ba 5p": {"electrons_per_atom": 6.0, "centre_eV": -13.24, "lower_mark_eV": -13.5, "upper_mark_eV": -12.4}, "Sn 5s": {"electrons_per_atom": 1.6, "centre_eV": -6.95, "lower_mark_eV": -10.3, "upper_mark_eV": -3.4}, "Sn 5p": {"electrons_per_atom": 2.5, "centre_eV": null, "lower_mark_eV": null, "upper_mark_eV": -0.8}, "As 4s": {"electrons_per_atom": 1.7, "centre_eV": -9.98, "lower_mark_eV": -11.7, "upper_mark_eV": -6.6}, "As 4p": {"electrons_per_atom": 4.4, "centre_eV": -1.75, "lower_mark_eV": -4.4, "upper_mark_eV": -0.6}}, "states_at_the_fermi_level_per_eV_per_atom": 0.37, "mean_states_per_eV_per_atom_in_ranges_from_the_fermi_level": {"−1.5 to 0 eV": 0.51, "−0.3 to 0 eV": 0.41, "0 to 0.3 eV": 0.35, "0 to 1.5 eV": 0.26}, "shares_at_the_fermi_level_percent": {"Sn 5p": 39, "As 4p": 38, "Ba 5d": 15, "Sn 5s": 4, "the rest": 3}, "states_at_the_fermi_level_per_eV_per_atom_of_its_element": {"Ba 5d": 0.17, "Sn 5s": 0.048, "Sn 5p": 0.43, "As 4s": 0.003, "As 4p": 0.41}}, "ground_state": {"method": "r²SCAN+rVV10", "program": "our DFT code", "energy_above_hull_meV_per_atom": 47, "magnetic_order": "none"}, "notes_on_the_results": {"notes": ["Part of Sn 5p lies far down, among the s bands, which pull its lower mark down to −8.1 eV, and can pull its centre too, which comes out at −2.64 eV, so neither is given as a value.", "Within 1.5 eV of the Fermi level the density of states, per eV and atom and averaged over about 0.1 eV, is highest (0.93) at the lower end of that range. Within 1.5 eV of the Fermi level it is lowest (0.19) at +0.70 eV."]}, "run_times": {"this_property": ["Our DFT code, r²SCAN+rVV10 single point with density of states, 2 runs (6 atoms, 256 k-points, 1,372-point k-mesh for the density of states): 13 to 15 s each on 16 vCPUs (AMD EPYC).", "Of these, the runs added for the analysis of the shells (methods run: r²SCAN+rVV10) used 4.0 vCPU-minutes.", "Of these, the runs added for the analysis of the Fermi level (methods run: r²SCAN+rVV10) used 3.5 vCPU-minutes.", "A calculation may also rest on runs that weren't added for it."]}}